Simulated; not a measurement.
{"formula": "HfO2", "space_group": "Fm-3m", "property": "Seebeck coefficient against doping and temperature", "of": {"carriers": "electrons"}, "method": {"name": "Boltzmann equation at a constant relaxation time, on r²SCAN's bands with spin–orbit coupling", "program": "The DFT code and BoltzTraP2 26.3.1"}, "notes": ["BoltzTraP2 interpolated the bands from 206 k-points that symmetry leaves distinct, and misses further points near the edges by about 1 meV.", "Each mass is that of one parabolic band with as many electrons and the same conductivity or Seebeck coefficient.", "While one sign of carrier conducts, the coefficient depends on how the relaxation time changes with energy, and not on its length. The second set of values has scattering in proportion to the density of states, which in doped crystals missed measurements by more, nearly always falling short, and sometimes had the wrong sign.", "Doping only moves the Fermi level in the static crystal's bands, which is crude at 10²¹ per cm³. Phonon drag and polarons are left out, and whether the crystal can be so doped or so heated isn't calculated.", "The remaining notes are on the crystal's structure and ground state.", "The gap in r²SCAN is typically 20 to 30% too narrow, by our tests."], "caution": "Some of these results are doubtful; see the notes after them.", "structure": {"cell": {"a": 5.058}, "sites": [["Hf", "4a", 0, 0, 0], ["O", "8c", 0.25, 0.25, 0.25]], "relaxed_in": "r²SCAN", "starting_structure": "a calculated one from the Materials Project"}, "values": {"net_doping_per_cm3": [1e+18, 1e+19, 1e+20, 1e+21], "seebeck_coefficient_microvolt_per_K": {"300 K": [-578, -381, -194, -74], "600 K": [-686, -488, -295, -134], "900 K": [-755, -557, -361, -184]}, "seebeck_coefficient_with_scattering_by_density_of_states_microvolt_per_K": {"300 K": [-520, -324, -142, -28], "600 K": [-612, -414, -221, -67], "900 K": [-671, -473, -277, -104]}, "conductivity_over_relaxation_time_1e18_per_ohm_m_s": {"300 K": [0.03, 0.3, 3.0, 27], "600 K": [0.028, 0.28, 2.8, 26], "900 K": [0.025, 0.25, 2.5, 23]}, "fermi_level_above_the_conduction_band_bottom_eV": {"300 K": [-0.11, -0.05, 0.02, 0.16], "600 K": [-0.28, -0.16, -0.03, 0.14], "900 K": [-0.48, -0.3, -0.11, 0.1]}, "conductivity_mass_in_electron_masses": {"300 K": [0.92, 0.93, 0.94, 1.0], "600 K": [1.0, 1.0, 1.0, 1.1], "900 K": [1.1, 1.1, 1.1, 1.2]}, "seebeck_mass_in_electron_masses": {"300 K": [1.9, 1.9, 2.0, 2.5], "600 K": [2.2, 2.2, 2.3, 2.6], "900 K": [2.5, 2.5, 2.6, 2.8]}, "highest_power_factor_over_relaxation_time_1e10_W_per_m_K2_s": {"300 K": 15, "600 K": 46, "900 K": 79}, "doping_at_that_power_factor_per_cm3": {"300 K": 1e+21, "600 K": 1e+21, "900 K": 1e+21}, "seebeck_coefficient_at_that_power_factor_microvolt_per_K": {"300 K": -74, "600 K": -134, "900 K": -184}, "with_a_coefficient_of_at_least_100_microvolt_per_K": {"highest_power_factor_over_relaxation_time_1e10_W_per_m_K2_s": {"300 K": 14}, "doping_at_that_power_factor_per_cm3": {"300 K": 5e+20}, "seebeck_coefficient_at_that_power_factor_microvolt_per_K": {"300 K": -100}}, "gap_of_these_bands_eV": 4.31}, "ground_state": {"method": "r²SCAN", "program": "dft", "energy_above_hull_meV_per_atom": 81, "magnetic_order": "none"}, "notes_on_the_results": {"notes": ["The bands have a gap of 4.31 eV, against a gap of 4.30 eV without spin–orbit coupling.", "Within 0.3 eV of their bottom, the conduction bands have minima at X (3 valleys) and at Γ (one valley, shared by 2 bands, 0.12 eV higher). Valleys with a barrier of under 15 meV between them count as one.", "The highest power factor is sought among the dopings of 10¹⁷ to 10²¹ per cm³ that give the coefficient the carriers' own sign, and leave the Fermi level within 0.5 eV of the gap. At 300, 600 and 900 K it is still rising at one of those limits. At 300 K its coefficient is under 100 μV/K in size, so the carriers' own conduction of heat would leave a poor thermoelectric.", "The remaining notes are on the crystal's structure and ground state.", "The crystal lies 81 meV per atom above another structure of this formula, a measured one (COD 1528988) in space group P2_1/c."], "on_the_method": {"known_error": "In our only tests with gaps over 1 eV in r²SCAN, on three oxides and TiCoSb, whose gaps reach 2.2 eV, it fell short of all 14 measured coefficients, typically by a third."}}, "run_times": {"this_property": ["r²SCAN+SOC single point with band energies, 3 runs (3 atoms, 7×7×7 k-mesh): from 7 s (bands at 56 k-points) to 9 s (bands at 96 k-points) on 4 vCPUs (AMD EPYC), summing to 24 s.", "BoltzTraP2, band interpolation and Boltzmann transport (3 atoms, 5 bands, 206 irreducible k-points): 9 s on 4 vCPUs (AMD EPYC).", "BoltzTraP2, band interpolation and search for valleys (3 atoms, 5 bands, 206 irreducible k-points): 6 s on 4 vCPUs (AMD EPYC).", "Together these used 2.6 vCPU-minutes."]}}